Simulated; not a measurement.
{"formula": "Cd3PuO6", "space_group": "P-1", "property": "electric field gradients and quadrupole couplings", "method": {"name": "r²SCAN+U (U = 1 eV on Pu)", "program": "dft", "known_error": "In our tests on 74 crystals, none a known magnet or with a U, 83 quadrupole couplings lay typically 10% from the measured ones, but small ones can be far off, and in four salts with nearly degenerate d orbitals Fe's Mössbauer splittings were mostly 1.6 to 3 times too large."}, "notes": ["The gradients are for atoms at rest. Vzz is the tensor's principal value of largest size. A coupling is the size of eQVzz/h, for the isotope's tabulated quadrupole moment Q (Stone, IAEA, INDC(NDS)-0833, 2021). A site's number counts its element's sites in the structure's order.", "Spin–orbit coupling is left out, which can move the gradients at and beside Pu. In our tests it moved some heavy elements' by next to nothing, and Bi's in Bi₂Se₃ by over half.", "The gradients are those of the magnetic state, whose order, uneven filling of the orbitals or slight distortion can give a site a gradient or an asymmetry that the structure's symmetry forbids. Where it makes a site's atoms differ, the largest is given. An NQR line leaves out the hyperfine field of that order, which would split it.", "The remaining notes are on the crystal's structure and ground state.", "r²SCAN+U can choose the wrong magnetic order, or give one to a crystal that really has none."], "caution": "Some of these results are doubtful; see the notes after them.", "structure": {"cell": {"a": 6.513, "b": 6.583, "c": 6.826, "alpha": 91.91, "beta": 90.71, "gamma": 90.22}, "sites": [["Cd", "2i", 0.0619, 0.5626, 0.2417], ["Cd", "2i", 0.2481, 0.0482, 0.5092], ["Cd", "2i", 0.4348, 0.7357, 0.9285], ["Pu", "1a", 0, 0, 0], ["Pu", "1h", 0.5, 0.5, 0.5], ["O", "2i", 0.0238, 0.9027, 0.3039], ["O", "2i", 0.0826, 0.6967, 0.9182], ["O", "2i", 0.2116, 0.4368, 0.5428], ["O", "2i", 0.2856, 0.0721, 0.9977], ["O", "2i", 0.4182, 0.5656, 0.2072], ["O", "2i", 0.4647, 0.8127, 0.6061]], "relaxed_in": "r²SCAN+U (U = 1 eV on Pu)", "starting_structure": "a calculated one from the Alexandria database"}, "values": {"sites": {"Cd1": {"Vzz_1e21_V_per_m2": -6.38, "asymmetry": 0.95}, "Cd2": {"Vzz_1e21_V_per_m2": -11.4, "asymmetry": 0.21}, "Cd3": {"Vzz_1e21_V_per_m2": -5.46, "asymmetry": 0.98}, "Pu1": {"Vzz_1e21_V_per_m2": null}, "Pu2": {"Vzz_1e21_V_per_m2": null}, "O1": {"Vzz_1e21_V_per_m2": 2.26, "asymmetry": 0.23, "Vzz_axis": "at 58° to its shortest bond (to Pu)", "isotope": "17O", "quadrupole_coupling_size_MHz": 1.4, "highest_NQR_line_MHz": 0.415}, "O2": {"Vzz_1e21_V_per_m2": 2.64, "asymmetry": 0.36, "Vzz_axis": "at 23° to its shortest bond (to Pu)", "isotope": "17O", "quadrupole_coupling_size_MHz": 1.64, "highest_NQR_line_MHz": 0.479}, "O3": {"Vzz_1e21_V_per_m2": 4.4, "asymmetry": 0.23, "Vzz_axis": "towards a neighbouring Pu", "isotope": "17O", "quadrupole_coupling_size_MHz": 2.72, "highest_NQR_line_MHz": 0.809}, "O4": {"Vzz_1e21_V_per_m2": 5.59, "asymmetry": 0.35, "Vzz_axis": "towards a neighbouring Pu", "isotope": "17O", "quadrupole_coupling_size_MHz": 3.46, "highest_NQR_line_MHz": 1.01}, "O5": {"Vzz_1e21_V_per_m2": 3.39, "asymmetry": 0.98, "isotope": "17O", "quadrupole_coupling_size_MHz": 2.1, "highest_NQR_line_MHz": 0.558}, "O6": {"Vzz_1e21_V_per_m2": -3.22, "asymmetry": 0.5, "Vzz_axis": "at 66° to its shortest bond (to Pu)", "isotope": "17O", "quadrupole_coupling_size_MHz": 1.99, "highest_NQR_line_MHz": 0.571}}}, "ground_state": {"method": "r²SCAN+U", "program": "dft", "energy_above_hull_meV_per_atom": 60, "magnetic_order": "antiferromagnetic"}, "notes_on_the_results": {"notes": ["In 10²¹ V/m², Vzz comes out as +45.8 (asymmetry 0.50) at Pu1 and +34.9 (asymmetry 0.62) at Pu2. That isn't given as a value, since the f shell may be partly filled, and this calculation can't be relied on for which of its orbitals are filled.", "By Löwdin's projections, O3's p orbital along the axis of Vzz holds 1.52 electrons, and the two across it 1.66 each on average; O4's p orbital along the axis of Vzz holds 1.51 electrons, and the two across it 1.65 each on average; O5's p orbital along the axis of Vzz holds 1.60 electrons, and the two across it 1.71 each on average. These counts move charge from anions to cations, so they compare only between sites with like neighbours, and to about 0.03 electron. In our tests an imbalance of under 0.2 electron followed the gradient poorly.", "Where the asymmetry is near 1, Vzz's sign and axis say little.", "The remaining notes are on the crystal's structure and ground state.", "The crystal's relaxation began in space group R-3 with 20 atoms in the primitive cell, and didn't keep that symmetry.", "The ground state's moments on plutonium are the spins alone, without the orbital moments that spin–orbit coupling brings. The real moments on plutonium, and their order, may be quite different, or they may vanish.", "The electrons with a U may settle in several states, and this is the lowest that a search found in this cell. An order of f orbitals can distort a crystal far more here than it really does."]}, "run_times": {"this_property": ["r²SCAN+U single point with electric field gradients (40 atoms, 64 k-points, spin-polarised): 71 s on 16 vCPUs (AMD EPYC).", "r²SCAN+U single point (40 atoms, 64 k-points, spin-polarised): 81 s on 16 vCPUs (AMD EPYC).", "Together these used 41 vCPU-minutes."]}}